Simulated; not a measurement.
{"material": "amorphous Si₆₇B₁₉Al₁₄ oxynitride with 60% N", "nominal_atomic_percent": {"Al": 5.81, "B": 7.88, "N": 35.12, "O": 23.41, "Si": 27.78}, "how_its_cells_were_made": "The learned potential PET-MAD-S 1.6 cooled 6 melts of about 101 atoms (starting temperature 4000 to 4300 K) at 110 to 120 K/ps, with its pressure corrected to DFT's, to 45% of their starting temperature, and then to 300 K in a few ps. VASP, in r²SCAN+rVV10 without spin, then relaxed each glass's atoms and volume at 0 K. Springs kept the hot anions from pairing. So fast a quench leaves more disorder than a real glass has, and the composition may really crystallise or unmix.", "caution": "Some of these results are doubtful; see the notes after them.", "cell": "Number 5 of 6. One cell's values scatter about the glass's.", "atoms_in_the_cell": {"Al": 5, "B": 8, "N": 35, "O": 23, "Si": 28}, "structure": {"method": "A learned potential's quench, last relaxed in r²SCAN+rVV10 by our DFT code.", "cubic_cell_side_angstrom": 10.296, "positions_angstrom": {"Al": [[7.48, 1.94, 6.86], [8.65, 6.47, 3.89], [6.25, 1.22, 2.18], [2.77, 7.93, 2.5], [0.0, 2.43, 6.79]], "B": [[3.85, 4.8, 4.29], [5.89, 9.47, 0.31], [9.93, 8.72, 5.49], [3.22, 0.64, 2.8], [1.05, 1.26, 3.83], [0.59, 7.02, 2.4], [4.01, 9.12, 6.51], [0.32, 8.71, 9.24]], "N": [[2.49, 1.01, 10.24], [0.24, 7.45, 10.02], [5.31, 9.24, 5.81], [0.54, 9.4, 6.06], [4.9, 2.23, 9.02], [0.67, 4.13, 6.62], [9.1, 2.71, 5.36], [5.62, 5.77, 1.83], [1.52, 8.83, 8.44], [6.65, 0.51, 7.81], [1.77, 6.24, 1.77], [2.79, 8.38, 0.72], [6.4, 8.36, 0.98], [3.85, 0.53, 4.08], [1.0, 8.31, 2.85], [6.89, 3.71, 6.34], [1.65, 2.04, 4.99], [4.35, 7.93, 3.46], [5.12, 5.4, 4.67], [3.1, 10.24, 6.59], [6.31, 9.99, 3.19], [9.09, 6.22, 8.05], [4.82, 9.69, 9.65], [9.15, 8.25, 4.48], [1.22, 3.41, 1.38], [10.14, 1.81, 0.18], [7.68, 0.56, 5.56], [4.17, 2.52, 6.2], [7.84, 4.69, 3.72], [3.52, 4.48, 2.91], [8.9, 5.81, 5.69], [1.85, 1.03, 2.62], [2.72, 6.39, 9.05], [10.04, 0.62, 3.74], [0.85, 1.19, 7.81]], "O": [[4.01, 0.1, 1.79], [9.71, 6.39, 2.5], [6.06, 3.14, 2.04], [8.88, 2.07, 8.07], [2.93, 4.67, 5.29], [8.54, 3.68, 1.28], [6.99, 7.34, 3.41], [8.72, 9.15, 2.11], [2.76, 3.27, 8.75], [6.43, 6.3, 6.8], [4.62, 4.74, 7.66], [6.48, 0.55, 0.47], [9.68, 9.73, 9.3], [1.2, 6.68, 6.75], [3.6, 7.87, 6.96], [7.91, 6.31, 0.2], [7.76, 1.95, 3.09], [5.54, 6.61, 9.41], [0.95, 4.48, 3.79], [3.92, 2.72, 1.21], [4.26, 4.66, 0.05], [10.07, 4.79, 9.92], [7.76, 8.4, 6.93]], "Si": [[5.69, 0.77, 9.08], [4.05, 3.04, 7.72], [7.95, 6.79, 6.92], [1.35, 1.68, 1.08], [4.25, 5.68, 9.11], [3.26, 1.32, 5.52], [8.64, 1.33, 4.46], [8.19, 4.16, 5.29], [3.48, 2.4, 9.98], [1.54, 3.82, 5.18], [6.35, 6.69, 0.53], [7.19, 8.77, 2.47], [4.97, 9.47, 4.13], [3.39, 9.87, 0.31], [9.91, 9.22, 3.26], [1.86, 4.6, 2.43], [5.72, 4.95, 6.26], [6.84, 9.72, 6.49], [5.45, 6.57, 3.38], [2.24, 7.42, 7.74], [1.5, 10.06, 7.22], [4.69, 4.21, 1.61], [9.99, 3.49, 0.57], [9.91, 1.05, 8.95], [7.62, 3.56, 2.56], [10.25, 5.64, 6.85], [9.34, 6.24, 9.73], [1.9, 7.06, 0.16]]}}, "density": {"method": "The volume that VASP's r²SCAN+rVV10 gave after the learned potential's quench.", "known_error": "It was 4% from the measured density (root mean square) in 45 oxide glasses and dense films.", "g_per_cm3": 2.84}, "thermal_conductivity": {"method": "Calculated by the harmonic theory of Allen and Feldman, in r²SCAN+rVV10 without spin, by our plane-wave PAW DFT code. That relaxed the cell's atoms again at its volume, to 0.003 eV/Å, and found its force constants by perturbation theory, at 500 eV and Γ. They were interpolated to 4×4×4 wavevectors, with the long-ranged forces of the Born charges. A mode's diffusivity sums its couplings to the others by the heat flux, and we gave that sum's delta function a Gaussian's standard deviation of 1.9 meV, which is four spacings of the lower half of the modes. The modes have Bose–Einstein statistics, and the structure is frozen at every temperature. Anharmonicity, the long free paths of sound waves, any electrons' heat and a film's interfaces are left out.", "known_error": "It usually reads low, and it failed its check on films. For about 55 bulk oxide glasses at room temperature, it gave a median 0.8 of the measured value, and 0.65 to 1.1 for eight in ten. About a quarter of those were measured as diffusivities, which we multiplied by our own heat capacities. For 19 oxide and nitride films the median was 0.8 too, but that range was 0.5 to 1.6, and it predicted the changes between one laboratory's films no better than assuming none. In–Zn and In–Ga–Zn oxides read 0.45 to 0.75, and no oxide of Hf or Zr could be checked. Other temperatures are nearly unchecked, and the cold values can be much lower still, as Si₃N₄'s was at 100 K.", "cautions": ["Some of these results are doubtful; see the notes after them."], "at_300_k_w_per_m_k": 1.23, "along_x_y_and_z_at_300_k_w_per_m_k": [1.24, 1.28, 1.16], "by_temperature_w_per_m_k": {"100 K": 0.471, "150 K": 0.742, "200 K": 0.951, "250 K": 1.11, "300 K": 1.23, "400 K": 1.39, "500 K": 1.49, "600 K": 1.56}, "notes_on_the_results": {"cautions": ["In this cell, halving or doubling the Gaussian changes the value at 100 K by 12%."]}}, "dielectric_response": {"method": "Perturbation theory in r²SCAN+rVV10 by our DFT code, on a shifted 2×2×2 mesh, with the ions' part from the harmonic modes at Γ. One soft mode can dominate that part in a cell.", "known_error": "These weren't themselves checked against measurements. In 356 oxide cells both constants were a median 2% above those of a method in VASP, whose static constant erred by about 25% against measured oxides. That one was 1.6 to 1.8 times too high for five of nine films with much La or Zr, and only 0.4 to 0.6 of the four highest measured constants, those of Nb₂O₅, SrTa₂O₆, LaLuO₃ and a bismuth borate.", "electronic_dielectric_constant": 3.39, "static_dielectric_constant": 7.44, "mean_born_charges_e": {"Al": 2.83, "B": 1.95, "N": -2.23, "O": -1.94, "Si": 3.31}}, "notes_on_the_results": {"caution": ["In this cell, as last relaxed in r²SCAN+rVV10 by our DFT code, boron has only two neighbours within 2 Å at 1 of 8 sites. The learned potential's fast quench often leaves such atoms, which a real glass needn't have. In r²SCAN+rVV10, cells with them typically have a harmonic mode at 1,800 to 2,100 cm⁻¹, which cells without them lack."]}, "run_times": ["r²SCAN+rVV10 relaxation, perturbation theory with a field and Allen–Feldman sums in our DFT code (99 atoms): 384 s on 16 vCPUs (Intel Xeon)."]}